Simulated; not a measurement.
{"formula": "Zr3MnB7", "space_group": "Cmcm", "property": "plasma frequency and Fermi velocity", "method": {"name": "r²SCAN", "program": "The DFT code and BoltzTraP2 26.3.1", "known_error": "In our tests on 28 metals, its plasma frequencies missed the measured ones by 13% in the median and were mostly too high, most of all in the magnets Fe and FeSn, at 1.7 and 2.6 times the measured."}, "notes": ["BoltzTraP2 interpolated the bands from 1150 irreducible k-points. The sums over the Fermi surface are at 300 K, without spin–orbit coupling. The plasma frequency is Drude's, unscreened. All electrons are taken to have one mean free path λ, which isn't calculated. Correlations that make electrons heavier are left out.", "These are the figures of the magnetic order that is given, and can change much with that order.", "The remaining notes are on the crystal's structure and ground state.", "r²SCAN can give a metal moments that are too large, or that the real one lacks, and can choose the wrong order."], "caution": "The crystal's structure or ground state is in some doubt; see the notes after the results.", "values": {"plasma_frequency_eV": 3.0, "rms_fermi_velocity_1e5_m_per_s": 4.1, "resistivity_times_mean_free_path_1e-16_ohm_m2": 23.6, "lowest_plasma_frequency_eV": 2.76, "highest_plasma_frequency_eV": 3.31, "resistivity_times_mean_free_path_along_best_axis_1e-16_ohm_m2": 20.1, "resistivity_times_mean_free_path_along_worst_axis_1e-16_ohm_m2": 26.6, "spin_polarisation_of_current_percent": 7}, "structure": {"cell": {"a": 3.272, "b": 14.951, "c": 9.043}, "sites": [["Zr", "4c", 0, 0.2464, 0.25], ["Zr", "8f", 0, 0.1065, 0.5554], ["Mn", "4c", 0, 0.0495, 0.25], ["B", "4c", 0, 0.4454, 0.25], ["B", "8f", 0, 0.2734, 0.5323], ["B", "8f", 0, 0.3678, 0.6515], ["B", "8f", 0, 0.4828, 0.5932]], "relaxed_in": "r²SCAN", "starting_structure": "a calculated one from the Alexandria database"}, "ground_state": {"method": "r²SCAN", "program": "dft", "energy_above_hull_meV_per_atom": 73, "magnetic_order": "ferromagnetic", "kind_of_order_is_decided_in_this_method": false}, "notes_on_the_results": {"notes": ["The plasma frequency is 3.31 eV along a, 2.92 along c and 2.76 along b, with a root mean square of 3.00.", "The resistivity times λ is 20.1 × 10⁻¹⁶ Ω m² along a, 25.3 along c and 26.6 along b, with a harmonic mean of 23.6.", "The mean plasma frequency is 2.20 eV for the majority spin and 2.05 eV for the minority spin, which add in squares. In these sums the two spins have 0.13 and 0.08 states per eV and atom, with root-mean-square velocities of 3.80 and 4.55 × 10⁵ m/s. With one relaxation time, the current's spin polarisation is 7%, in favour of the majority spin.", "The remaining notes are on the crystal's structure and ground state.", "The magnetic order is undecided, since the lowest states are too close to rank with confidence."]}, "run_times": {"this_property": ["r²SCAN single point with band energies, 8 runs (22 atoms, 450 k-points, spin-polarised): from 30 s (bands at 88 k-points) to 51 s (bands at 320 k-points) on 16 vCPUs (AMD EPYC), summing to 6.0 min.", "BoltzTraP2, band interpolation and Boltzmann transport, 4 runs (22 atoms): from 5 s (11 bands, 88 irreducible k-points) to 12 s (11 bands, 1,150 irreducible k-points) on 4 vCPUs (AMD EPYC), summing to 32 s.", "Together these used 98 vCPU-minutes."]}}